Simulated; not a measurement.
{"formula": "K3NaOs2O8", "space_group": "P-3m1", "property": "magnetic ordering temperature, exchange couplings and magnons", "method": {"name": "r²SCAN fit to collinear orders' energies, with a classical Monte Carlo", "program": "The DFT code and UppASD 6.0.2", "known_error": "On insulators in our tests, it came within a quarter of the measured ordering temperature for 8 of 17, and was mostly too high."}, "notes": ["These values belong to the calculated collinear order, which may well not be the real one, and another order would have others.", "The couplings are from the energies of collinear orders, with the relaxed crystal held. 13 runs were made, in cells of up to 28 atoms. The k-meshes have 24 to 48 points.", "The model leaves out anisotropy, which can hold a collinear order against a small gain.", "The Curie–Weiss temperature is much rougher than an ordering temperature, and can have the wrong sign where couplings compete.", "A coupling's neighbours are the number of such pairs that an atom of its first site has, on average.", "With the same couplings, quantum spins S would have mean-field and Curie–Weiss temperatures (S + 1)/S times as large as these classical ones.", "The values leave out spin–orbit coupling.", "The remaining notes are on the crystal's structure and ground state.", "With spin–orbit coupling a gap in r²SCAN is usually too narrow, so it needn't be nearer the real one than the gap without.", "The magnetic orders were compared without spin–orbit coupling, which is strong on Os, and can change which is lowest.", "r²SCAN can choose the wrong magnetic order, or give one to a crystal that really has none."], "caution": "Some of these results are doubtful; see the notes after them.", "structure": {"cell": {"a": 5.94, "c": 7.673}, "sites": [["K", "1a", 0, 0, 0], ["K", "2d", "1/3", "2/3", 0.3568], ["Na", "1b", 0, 0, 0.5], ["Os", "2d", "1/3", "2/3", 0.7953], ["O", "2d", "1/3", "2/3", 0.0256], ["O", "6i", 0.1744, 0.8256, 0.6973]], "relaxed_in": "r²SCAN", "starting_structure": "a calculated one, made by putting other elements into a structure from the Materials Project or the Crystallography Open Database and relaxing it with the learned potential PET-OMat"}, "values": {"neel_temperature_K": null, "mean_field_temperature_K": null, "curie_weiss_temperature_K": -39, "model_keeps_the_order": false, "magnon_bandwidth_meV": null, "mean_spins_with_what_they_induce_μB": {"Os": 2.0}, "chief_couplings": [{"pair": "Os–Os", "distance_Å": 4.65, "neighbours": 3, "spins": "33% opposed", "J_meV": 0.38}, {"pair": "Os–Os", "distance_Å": 5.68, "neighbours": 3, "spins": "67% opposed", "J_meV": -1.16}, {"pair": "Os–Os", "distance_Å": 5.94, "neighbours": 6, "spins": "67% opposed", "J_meV": -1.27}, {"pair": "Os–Os", "distance_Å": 7.67, "neighbours": 2, "spins": "opposed", "J_meV": -0.03}]}, "ground_state": {"method": "r²SCAN", "program": "dft", "energy_above_hull_meV_per_atom": 62, "magnetic_order": "antiferromagnetic"}, "notes_on_the_results": {"notes": ["They are fitted to E = −Σ J e·e over pairs of unit vectors, so a positive J favours parallel spins. There are 6 couplings, out to 8.2 Å, which take in those of longer bonds. Of the couplings, 2 are too small to tell from none, and taken as none. The fit misses the energies by 0.02 meV per spin, where those energies span 8.1 meV per spin.", "All of one atom's couplings add up to: Os +4.14 meV. In such a sum each counts as positive where it favours this order. In the model, parallel spins lie 7.1 meV per spin above this order, with the structure held.", "Cooled in UppASD, the model ends in a spiral or canted state, 0.10 meV per spin below this order. That gain is 4.5% of the cooled state's energy. In that state the Os–Os pairs at 5.94 Å that are parallel in this order have a mean cosine of +0.31, and the Os–Os pairs at 5.94 Å that are opposed in this order have a mean cosine of −0.81.", "In a classical Monte Carlo (UppASD) the cooled state orders at 5.2 K, against 17 K in mean field. Since that state isn't the collinear order that was calculated, neither of its temperatures is given as a value.", "The remaining notes are on the crystal's structure and ground state.", "Without a U, the gap in r²SCAN of a compound with moments on an open d shell can be several times too narrow."]}, "run_times": {"this_property": ["r²SCAN single point, 7 runs (28 atoms, 24 k-points, spin-polarised): 8 to 18 s each on 16 vCPUs (Intel Xeon), summing to 87 s.", "r²SCAN single point, 6 runs (spin-polarised): from 15 s (14 atoms, 48 k-points) to 43 s (28 atoms, 36 k-points) on 4 vCPUs (Intel Xeon), summing to 2.8 min.", "UppASD, classical Heisenberg Monte Carlo temperature scan with the model's ground state (4 spins and 28 couplings per cell, supercells of some thousands of spins): 21 s on 16 vCPUs (AMD EPYC).", "Together these used 40 vCPU-minutes."]}}